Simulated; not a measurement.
{"what": "The passage of one Ru atom through monolayer 1H-MoS₂ with two S vacancies, one in each face and as close as they can be, at 4% biaxial tension.", "series": ["Metals through monolayer 1H-MoS₂ with two S vacancies, one in each face and as close as they can be, at 4% biaxial tension (the metal changes)", "Ru through monolayer 1H-MoS₂ with two S vacancies, one in each face and as close as they can be, under biaxial tension (the strain changes)"], "method": "Plane-wave PAW DFT in our DFT code, with a smooth cutoff about 450 eV, Gaussian smearing of 0.01 eV, a dipole correction and a search for lower electronic states at each minimum and top. Structures, and every value that names no other method, are from r²SCAN+rVV10 on Γ alone, at its own lattice constant. The values of HSE06+rVV10, rev-vdW-DF2, RPBE are single points at those structures, and not their own minima or saddles. HSE06's rVV10 has our DFT code's own fitted damping. RPBE has no dispersion. Each value under energies includes the change that r²SCAN+rVV10 gave on a Γ-centred 3×3 k-mesh. The periodic cell is neutral, with one guest, and the sheet free-standing, with no substrate, metal film or field. Energies are static, with no zero-point or thermal terms, and with collinear spin and no spin–orbit coupling.", "search": "The learned potential PET-MAD-S 1.6 proposed the structures: it dropped the atom on up to ten spots of each face (or of one, where they're alike) and put it at 16 random places in the sheet, all within 2.5 Å of the defect's middle, and relaxed 8 ways through, of which 1 had its minima relaxed in DFT. The minima and tops given here were then relaxed in r²SCAN+rVV10, with every atom free and the cell fixed, the tops by a climbing elastic band. The atom was also dropped into the widest channel in r²SCAN+rVV10 itself. The path is the lowest over all those hops, which may be joined through copies by symmetry. Hops that looked far lower than the highest weren't climbed. No search was made for a path on which one of the sheet's atoms goes on in the guest's place, so a lower route may exist. Bands were split at their relaxed dips, which then count as stops. The landings and the path were chosen on the coarser k-mesh. In choosing the deepest minimum, one more within 0.15 eV of the lowest was also compared on the finer one.", "lab_check": "The barriers are unchecked, as we found no measured one for a metal's passage through a known opening. Against related measurements, mostly on supported sheets or bulk crystals, r²SCAN+rVV10 missed two of our marks. Taking a top under the free atom's energy plus 0.3 eV as passable, it gave 4 of 5 reported outcomes (3 of them inferred with DFT's help), but not the only one that was blocked, Au at bilayer silica. For K on graphene it gave a binding 46% (0.46 eV) stronger, and a height just over 7% lower, than those on graphite, against marks of 25% and 7%. It met our marks on 6 bond lengths in graphene's holes (1.2% off on average; 4 are EXAFS fits of N-doped carbon powders) and on adatoms' sites and magnetism (5 of 6 right, but not Co's site).", "known_errors": "The search can miss a lower path or minimum. A second one, with other random starts and twice the effort, moved 5 of 58 random cases' barriers by over 0.1 eV: one down by 0.4 eV (53%), and four up by 8 to 14%. Another learned potential led DFT to a barrier over 0.1 eV lower in 2 of 27 (by 4 to 5%), and to such a deeper minimum in 1 of 28 (by 7% of its binding). Cells about twice as large moved 10 barriers by 0.05 eV on average (1.5% of their mean, but 45% of the smallest), and their binding energies by up to 7%, though the cases that depend most on the k-mesh weren't among them. In 4 cases VASP, on the same structures, differed by up to 0.02 eV in the barrier (at most 8%) and up to 0.13 eV in the binding energy (29% of that one).", "definitions": "A minimum counts if the guest has pulled none of the sheet's atoms from its place and lies within 3.3 Å of the defect's axis, or else only where no other was found. A landing is the lowest such one that an atom dropped from that side relaxed into, which can lie within the sheet, or at which the proposed paths stopped at over 2.1 Å from the middle on that side, if the way from there has the same top. A barrier is the path's top over that landing, so it leaves out the energy to get away again afterwards. The binding energy is the free atom's and the empty sheet's, less that of the deepest minimum that counts, which needn't lie on the path. A height is over the sheet's middle plane, as that lies about the atom. The solid metal is hcp Ru. Where the atom slides on from such a landing, over humps of under 0.1 eV, to a minimum that still lies over 0.2 Å on its side, that is the landing instead.", "empty_sheet": {"cell": "Mo27S52", "unstrained_lattice_constant_A": 3.172, "faces_are_alike": true, "widest_straight_channel_radius_to_the_nuclei_A": 1.82, "cell_moment_muB": {"r²SCAN+rVV10": 0.0, "HSE06+rVV10": 0.0, "rev-vdW-DF2": 0.0, "RPBE": 0.0}, "highest_filled_and_lowest_empty_level_from_the_upper_vacuum_eV": {"r²SCAN+rVV10": [-5.85, -5.18], "HSE06+rVV10": [-6.15, -5.05]}, "about": "This is the lowest form that was found from starts near the plain cut. One whose atoms have hopped to other sites could be lower.", "largest_move_as_the_opening_relaxed_A": 0.15}, "free_atom_moment_muB": {"r²SCAN+rVV10": 4.0, "HSE06+rVV10": 4.0, "rev-vdW-DF2": 4.0, "RPBE": 4.0}, "outcome": "From above the atom can stop at a height of 1.2 Å, but a way that never rises more than 0.1 eV above that leads on to a minimum that is 0.12 eV lower, in r²SCAN+rVV10 on the coarser k-mesh. So that minimum is taken as the landing. In r²SCAN+rVV10 the cell's moment is 0 μB at the upper landing and 2 at the top, so the barrier assumes that the spin changes freely on the way. In r²SCAN+rVV10 the opening holds the atom 2.6 eV more tightly than the perfect sheet does, so getting away costs more than passing.", "energies": {"barrier_from_above_eV": {"r²SCAN+rVV10": 0.88, "HSE06+rVV10": 0.7, "rev-vdW-DF2": 0.96, "RPBE": 1.0}, "binding_energy_eV": {"r²SCAN+rVV10": 5.71, "HSE06+rVV10": 5.51, "rev-vdW-DF2": 6.08, "RPBE": 4.7}, "top_over_the_free_atom_eV": {"r²SCAN+rVV10": -4.83, "HSE06+rVV10": -4.81, "rev-vdW-DF2": -5.13, "RPBE": -3.7}, "deepest_minimum_over_the_solid_metal_eV": {"r²SCAN+rVV10": 0.96}, "top_over_the_solid_metal_eV": {"r²SCAN+rVV10": 1.85}, "deepest_minimum_over_an_adatom_on_the_perfect_sheet_eV": {"r²SCAN+rVV10": -2.61, "HSE06+rVV10": -2.75, "rev-vdW-DF2": -2.68, "RPBE": -2.22}, "top_over_an_adatom_on_the_perfect_sheet_eV": {"r²SCAN+rVV10": -1.72, "HSE06+rVV10": -2.04, "rev-vdW-DF2": -1.72, "RPBE": -1.23}}, "agreement": {"barrier_from_above": "The 4 functionals span 0.30 eV (34% of r²SCAN+rVV10's value), and agree on the sign.", "binding_energy": "The 4 functionals span 1.38 eV (24% of r²SCAN+rVV10's value), and agree on the sign.", "top_over_the_free_atom": "The 4 functionals span 1.43 eV (30% of r²SCAN+rVV10's value), and agree on the sign."}, "rates": {"about": "log₁₀ of the passages a second of an atom at the upper landing, by Arrhenius's law with an assumed, and not calculated, attempt frequency of 10¹³ per second. It leaves out getting away on the far side, and the atom's leaving by easier ways.", "at_100_C": {"r²SCAN+rVV10": 1.1, "HSE06+rVV10": 3.5, "rev-vdW-DF2": 0.0, "RPBE": -0.5, "spread_in_decades": 4.1}, "at_400_C": {"r²SCAN+rVV10": 6.4, "HSE06+rVV10": 7.8, "rev-vdW-DF2": 5.8, "RPBE": 5.5, "spread_in_decades": 2.2}}, "landing_from_above": {"height_A": 0.71, "nearest_neighbours_A": {"Mo": [2.34, 2.34, 2.34]}, "guest_hirshfeld_moment_muB": 0.0, "guest_bader_charge_e": -0.42, "largest_move_of_a_sheet_atom_A": 0.48, "cell_moment_muB": {"r²SCAN+rVV10": 0.0, "HSE06+rVV10": 0.0, "rev-vdW-DF2": 0.0, "RPBE": 0.0}, "highest_filled_and_lowest_empty_level_from_the_upper_vacuum_eV": {"r²SCAN+rVV10": [-5.83, -5.25], "HSE06+rVV10": [-6.12, -5.13]}}, "top_of_the_path": {"height_A": -0.0, "nearest_neighbours_A": {"Mo": [2.33, 2.33, 2.34]}, "guest_hirshfeld_moment_muB": 1.03, "guest_bader_charge_e": -0.37, "largest_move_of_a_sheet_atom_A": 0.62, "cell_moment_muB": {"r²SCAN+rVV10": 2.0, "HSE06+rVV10": 0.0, "rev-vdW-DF2": 2.0, "RPBE": 2.0}, "about_the_moments": "On the finer k-mesh r²SCAN+rVV10 gives the cell 0.0 μB, so these moments, and the splitting of any levels, come partly from the coarser one.", "highest_filled_and_lowest_empty_level_from_the_upper_vacuum_eV": {"r²SCAN+rVV10": [-5.86, -5.71], "HSE06+rVV10": [-6.14, -5.55]}, "energy_of_bending_the_sheet_alone_eV": 1.75}, "path": {"about": "From above to below, in r²SCAN+rVV10, without the finer mesh. Energies count from the landing from above, and the images' include the smearing's entropy.", "steps": [{"minimum_eV": 0.0, "height_A": 0.71, "nearest_neighbours_A": {"Mo": [2.34, 2.34, 2.34]}}, {"hop": "climbed", "top_eV": 0.92, "images_height_A": [0.71, -0.0, -0.71], "images_eV": [0.0, 0.94, 0.0], "images_cell_moment_muB": [0.0, 0.0, 0.0]}, {"minimum_eV": 0.0, "height_A": -0.71, "nearest_neighbours_A": {"Mo": [2.34, 2.34, 2.34]}}], "crosses_this_far_from_the_axis_A": 0.0}, "structures": {"about": "Cartesian positions in Å, from r²SCAN+rVV10, of the guest and of 24 of the sheet's atoms about its way.", "cell": [[14.847, 8.572, 0.0], [-14.847, 8.572, 0.0], [0.0, 0.0, 17.0]], "empty": ["Mo 3.23 -1.87 0.00", "Mo 1.52 0.88 0.00", "S 3.18 0.02 1.52", "S 3.18 0.02 -1.52", "Mo 4.91 0.96 0.00", "Mo -1.52 0.88 0.00", "Mo -3.28 3.77 0.00", "S -1.61 2.75 1.52", "S -1.61 2.75 -1.52", "Mo 0.00 3.73 0.00", "S 1.61 2.75 1.52", "S 1.61 2.75 -1.52", "Mo 3.28 3.77 0.00", "Mo -1.62 -4.73 0.00", "Mo -3.23 -1.87 0.00", "S -1.57 -2.77 1.52", "S -1.57 -2.77 -1.52", "Mo 1.62 -4.73 0.00", "Mo 0.00 -1.75 0.00", "S 1.57 -2.77 1.52", "S 1.57 -2.77 -1.52", "Mo -4.91 0.96 0.00", "S -3.18 0.02 1.52", "S -3.18 0.02 -1.52"], "landing_from_above": ["Ru 0.00 0.00 0.72", "Mo 3.26 -1.88 0.02", "Mo 1.93 1.11 0.01", "S 3.38 0.04 1.55", "S 3.37 0.01 -1.55", "Mo 5.03 0.96 -0.01", "Mo -1.93 1.11 0.00", "Mo -3.35 3.88 -0.01", "S -1.72 2.91 1.55", "S -1.69 2.91 -1.55", "Mo 0.00 3.77 0.02", "S 1.72 2.91 1.55", "S 1.69 2.91 -1.55", "Mo 3.35 3.88 -0.01", "Mo -1.69 -4.84 -0.01", "Mo -3.26 -1.88 0.02", "S -1.66 -2.94 1.55", "S -1.67 -2.92 -1.55", "Mo 1.69 -4.84 -0.01", "Mo 0.00 -2.23 0.01", "S 1.66 -2.94 1.55", "S 1.67 -2.92 -1.55", "Mo -5.03 0.96 -0.01", "S -3.38 0.04 1.55", "S -3.37 0.01 -1.55"], "top_of_the_path": ["Ru -0.02 0.02 0.00", "Mo 3.28 -1.89 0.02", "Mo 2.01 1.15 0.07", "S 3.42 0.00 1.59", "S 3.40 0.02 -1.51", "Mo 5.06 0.95 0.02", "Mo -2.04 1.18 -0.13", "Mo -3.35 3.91 -0.03", "S -1.72 2.91 1.49", "S -1.72 2.99 -1.61", "Mo 0.00 3.78 -0.01", "S 1.71 2.96 1.57", "S 1.71 2.91 -1.53", "Mo 3.34 3.90 0.01", "Mo -1.70 -4.85 0.01", "Mo -3.28 -1.89 -0.01", "S -1.71 -2.96 1.57", "S -1.67 -2.94 -1.53", "Mo 1.71 -4.85 0.02", "Mo 0.01 -2.32 0.05", "S 1.70 -2.96 1.58", "S 1.68 -2.95 -1.52", "Mo -5.06 0.94 -0.03", "S -3.38 0.03 1.49", "S -3.45 -0.01 -1.61"]}, "run_times": ["relaxation with r²SCAN+rVV10 in our DFT code (3 atoms): 6 s on 8 vCPUs (AMD EPYC).", "starting structures, relaxed by the learned potential PET-MAD-S 1.6 (79 atoms): 63 s on 4 vCPUs (AMD EPYC).", "r²SCAN+rVV10 relaxations in our DFT code, with searches for lower electronic states, 20 runs (79 to 80 atoms): 174 to 1,094 s each on 16 vCPUs (AMD EPYC, Intel Xeon).", "a search for resting places and paths, by the learned potential PET-MAD-S 1.6 (80 atoms): 1,081 s on 8 vCPUs (AMD EPYC).", "r²SCAN+rVV10 climbing elastic band in our DFT code, with a search for lower electronic states at its top, 3 runs (80 atoms): 800 to 2,656 s each on 16 vCPUs (AMD EPYC).", "single points in our DFT code, with searches for lower electronic states, by r²SCAN+rVV10, rev-vdW-DF2, RPBE, 6 runs (1 to 80 atoms): 30 to 1,898 s each on 16 vCPUs (AMD EPYC, AMD EPYC 9755, Intel Xeon 6975P-C).", "HSE06+rVV10 single point in our DFT code, started from r²SCAN+rVV10's, with searches for lower electronic states, 4 runs (1 to 80 atoms): 26 to 107 s each on one H200.", "HSE06+rVV10 single point in our DFT code, started from r²SCAN+rVV10's, with searches for lower electronic states (80 atoms): 73 s on one H100.", "single points in our DFT code, with searches for lower electronic states, by r²SCAN+rVV10 (79 atoms): 451 s on 16 vCPUs (AMD EPYC).", "r²SCAN+rVV10 relaxation of the solid metal in our DFT code (2 atoms): 10 s on 8 vCPUs (AMD EPYC)."]}